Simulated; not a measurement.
{"formula": "CsBaSb", "space_group": "P6_3/mmc", "property": "relaxed structure and formation energy", "method": {"name": "r²SCAN+rVV10", "program": "dft"}, "notes": ["A learned potential took the relaxation's first steps, and DFT finished it. No distortion of lower symmetry was looked for, except any that an order of spins or orbitals brings, so the crystal may be unstable against one.", "The values with spin–orbit coupling rest on a further run, with no atom moved. All the others leave it out.", "The hull is built from a list of measured and predicted phases of these elements, in the same method. Most of those were relaxed by a learned potential and then loosely by DFT, which in a few left the potential's cell as it was.", "The formation energy is relative to bcc Cs, bcc Ba and rhombohedral Sb.", "Without spin–orbit coupling, a narrow gap in r²SCAN+rVV10 of a compound of Sb, Te, Hg or Tl can be too wide as well as too narrow."], "structure": {"cell": {"a": 6.172, "c": 7.514}, "sites": [["Cs", "2a", 0, 0, 0], ["Ba", "2c", "1/3", "2/3", 0.25], ["Sb", "2d", "1/3", "2/3", 0.75]], "relaxed_in": "r²SCAN+rVV10", "before_relaxation": {"source": "a calculated one from the Alexandria database", "space_group": "P6_3/mmc", "cell": {"a": 6.251, "c": 7.699}, "sites": [["Cs", "2a", 0, 0, 0], ["Ba", "2c", "1/3", "2/3", 0.25], ["Sb", "2d", "1/3", "2/3", 0.75]]}}, "values": {"formation_energy_eV_per_atom": -1.021, "energy_above_hull_meV_per_atom": 0, "cohesive_energy_eV_per_atom": 2.95, "band_gap_eV": 0.83, "gap_is_direct": false, "least_direct_gap_eV": 0.97, "density_g_per_cm3": 5.25, "volume_Å3_per_atom": 41.31, "magnetic_order": "none", "formation_energy_with_spin_orbit_eV_per_atom": -1.023, "band_gap_with_spin_orbit_eV": 0.79, "least_direct_gap_with_spin_orbit_eV": 0.92, "dimensions_of_bonding": 3, "is_polar": false, "nearest_neighbours_Å": {"Ba–Sb": 3.56, "Cs–Cs": 3.76}, "neighbours": {"Cs": "2 Cs at 3.76 Å, 6 Ba at 4.03 Å and 6 Sb at 4.03 Å", "Ba": "5 Sb (3 at 3.56 and 2 at 3.76 Å) and 6 Cs at 4.03 Å", "Sb": "5 Ba (3 at 3.56 and 2 at 3.76 Å) and 6 Cs at 4.03 Å"}, "lowest_mixture_of_other_formulas": [{"formula": "Ba3Sb2", "space_group": "Pnma", "share_of_atoms": 0.556, "formation_energy_eV_per_atom": -1.299, "structure_is_from": "our own calculations"}, {"formula": "Cs3Sb", "space_group": "Pmmn", "share_of_atoms": 0.444, "formation_energy_eV_per_atom": -0.578, "structure_is_from": "our own calculations"}], "energy_above_that_mixture_meV_per_atom": -42}, "notes_on_the_results": {"notes": ["Another structure of this formula, one from OQMD in space group Pnma, lies 1 meV per atom above the crystal, which counts as a tie, and its volume is about 15% larger.", "No moments survive from a start with parallel spins.", "The band gap is indirect, from Γ to K. The least direct gap lies at Γ."], "on_the_method": {"known_error": "On compounds with a large volume per atom in our tests, it missed measured formation enthalpies by 0.06 eV per atom and volumes by 1.7% on average. Its competing phases and elements may have used any of our builds. Put on one zero, their energies agreed within 0.13 meV per atom in nine of ten, but about one magnetic run in fifty ended in another state."}}, "run_times": {"relaxation_and_ground_state": ["The learned potential PET-MAD, first guess at the structure, which DFT may not use (6 atoms): 8 s on 4 vCPUs (AMD EPYC).", "r²SCAN+rVV10 single point, 2 runs (6 atoms): 8 s (4×4×4 k-mesh) and 12 s (48 k-points, spin-polarised) on 4 vCPUs (Intel Xeon).", "r²SCAN+rVV10 relaxation, 2 runs (6 atoms): 12 s (180 k-points, 2 steps) and 17 s (100 k-points, 5 steps) on 4 vCPUs (Intel Xeon).", "r²SCAN+rVV10 single point with band energies, 2 runs (6 atoms, 100 k-points): 9 s (bands at 6 k-points) and 25 s (bands at 69 k-points) on 4 vCPUs (Intel Xeon).", "r²SCAN+rVV10+SOC single point with band energies (6 atoms, 4×4×4 k-mesh, bands at 7 k-points): 20 s on 4 vCPUs (Intel Xeon).", "Together these used 7.4 vCPU-minutes."]}}